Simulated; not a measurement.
{"formula": "Mg3ZrTi2N6", "space_group": "C2/m", "property": "phonon spectrum", "method": {"name": "harmonic phonons by finite displacements in r²SCAN", "program": "Our DFT code for the forces and phonopy 4.13 for the interpolation, with our own scripts for the force constants and sums", "known_error": "In our tests of r²SCAN, 11 of 136 crystals with a measured structure had an imaginary mode, and in 7 crystals whose lowest mode was at 20i to 73i cm⁻¹, VASP's lay within 9 cm⁻¹ of it."}, "notes": ["The force constants are from frozen waves at 6 distinct wavevectors, on a superlattice that is at least 10 Å across.", "The LO–TO splitting is from Born charges and ε∞ found by perturbation theory in our DFT code with r²SCAN.", "The zone's boundary is listed only where a wave doubles the cell.", "The dispersion's lines are in the reciprocal axes of the conventional cell, and run from Γ up to the wave that doubles the primitive cell. A point with * is interpolated, which is least sure for the lowest branches, and can make a real mode imaginary. At ζ = 0 the longitudinal modes have their shift for that direction. A mode with * that lies below the lowest calculated one may be the interpolation's own error.", "A negative frequency is an imaginary one.", "Wavevectors q are in the reciprocal axes of the conventional cell. After ≡ comes the shortest equivalent one."], "caution": "Some of these results are doubtful; see the notes after them.", "structure": {"cell": {"a": 5.337, "b": 9.25, "c": 5.338, "beta": 109.42}, "sites": [["Mg", "2a", 0, 0, 0], ["Mg", "4g", 0, 0.3308, 0], ["Zr", "2d", 0, 0.5, 0.5], ["Ti", "4h", 0, 0.1667, 0.5], ["N", "4i", 0.2332, 0, 0.7341], ["N", "8j", 0.2505, 0.1723, 0.2684]], "relaxed_in": "r²SCAN", "starting_structure": "a calculated one from the Alexandria database"}, "values": {"has_imaginary_modes": true, "most_imaginary_frequency_cm-1": -42, "most_imaginary_at": "Γ", "highest_frequency_cm-1": 721, "optical_frequencies_at_gamma_cm-1": [-42, -29, 59, 163, 260, 267, 279, 285, 293, 317, 319, 324, 349, 349, 360, 370, 376, 440, 449, 450, 467, 480, 483, 512, 532, 538, 555, 568, 570, 581, 630, 634, 698], "frequencies_at_zone_boundary_cm-1": {"q = (0, 0, 1/2)": [27, 33, 59, 159, 203, 204, 205, 209, 245, 278, 282, 285, 308, 320, 334, 352, 358, 369, 377, 391, 443, 447, 449, 457, 485, 509, 512, 533, 552, 566, 576, 580, 629, 641, 684, 715], "q = (1, 0, 0) ≡ (0, 1, 0)": [38, 66, 97, 124, 164, 197, 227, 256, 262, 274, 284, 293, 318, 325, 337, 339, 359, 369, 371, 386, 418, 440, 441, 453, 463, 464, 499, 523, 535, 578, 604, 604, 613, 669, 679, 719], "q = (1/2, 1/2, 1/2)": [46, 76, 101, 138, 167, 207, 224, 245, 263, 273, 276, 284, 325, 328, 338, 352, 368, 369, 382, 383, 414, 435, 437, 440, 451, 471, 484, 502, 527, 546, 590, 626, 646, 660, 664, 713], "q = (1, 0, 1/2) ≡ (0, 1, 1/2)": [52, 79, 137, 143, 178, 208, 217, 240, 257, 263, 283, 328, 328, 330, 351, 368, 369, 388, 389, 393, 397, 410, 428, 428, 439, 482, 498, 507, 521, 565, 580, 630, 644, 648, 663, 706], "q = (1/2, 1/2, 0)": [59, 69, 126, 135, 165, 200, 228, 246, 264, 277, 286, 314, 327, 328, 337, 361, 368, 369, 385, 391, 396, 404, 439, 453, 467, 481, 502, 532, 541, 570, 585, 614, 624, 662, 673, 712]}, "dispersion_cm-1": {"(ζ, 0, 0)": {"ζ = 0": [-29, 0, 0, 0, 59, 163, 210, 260, 279, 280, 285, 317, 317, 319, 346, 349, 358, 370, 376, 440, 448, 450, 467, 480, 483, 512, 521, 532, 555, 559, 570, 581, 630, 634, 697, 698], "ζ = 1/6*": [-41, 61, 64, 106, 112, 162, 220, 246, 255, 269, 289, 311, 315, 321, 341, 349, 358, 377, 387, 440, 440, 451, 455, 475, 483, 496, 511, 531, 543, 566, 572, 587, 638, 638, 691, 705], "ζ = 1/2*": [48, 103, 121, 148, 150, 184, 221, 251, 264, 266, 308, 309, 323, 329, 343, 353, 362, 376, 382, 395, 398, 423, 428, 456, 460, 470, 493, 529, 557, 558, 595, 610, 624, 661, 678, 714], "ζ = 1": [38, 66, 97, 124, 164, 197, 227, 256, 262, 274, 284, 293, 318, 325, 337, 339, 359, 369, 371, 386, 418, 440, 441, 453, 463, 464, 499, 523, 535, 578, 604, 604, 613, 669, 679, 719]}, "(0, ζ, 0)": {"ζ = 0": [-42, 0, 0, 0, 59, 163, 212, 267, 279, 285, 291, 293, 319, 324, 348, 349, 360, 370, 376, 440, 449, 450, 466, 480, 483, 512, 532, 538, 555, 556, 568, 570, 629, 634, 698, 698], "ζ = 1/3*": [-43, 61, 68, 107, 113, 157, 222, 242, 259, 279, 298, 304, 309, 318, 323, 331, 355, 390, 405, 431, 439, 448, 469, 473, 477, 504, 512, 541, 543, 558, 560, 582, 640, 642, 690, 708], "ζ = 1/2*": [-39, 80, 97, 138, 159, 163, 200, 239, 247, 280, 292, 295, 305, 311, 329, 335, 356, 388, 408, 418, 431, 454, 465, 467, 472, 483, 502, 541, 541, 558, 565, 591, 640, 650, 686, 713], "ζ = 1": [38, 66, 97, 124, 164, 197, 227, 256, 262, 274, 284, 293, 318, 325, 337, 339, 359, 369, 371, 386, 418, 440, 441, 453, 463, 464, 499, 523, 535, 578, 604, 604, 613, 669, 679, 719]}, "(0, 0, ζ)": {"ζ = 0": [-42, -29, 0, 0, 0, 59, 164, 260, 267, 279, 285, 293, 317, 319, 348, 349, 357, 370, 376, 440, 444, 450, 467, 473, 483, 507, 512, 532, 555, 566, 570, 581, 630, 634, 693, 698], "ζ = 1/4*": [-12, 6, 61, 114, 115, 147, 174, 251, 255, 279, 283, 292, 300, 331, 335, 350, 354, 371, 380, 436, 446, 446, 453, 456, 489, 505, 515, 525, 558, 560, 575, 581, 631, 639, 688, 709], "ζ = 1/2": [27, 33, 59, 159, 203, 204, 205, 209, 245, 278, 282, 285, 308, 320, 334, 352, 358, 369, 377, 391, 443, 447, 449, 457, 485, 509, 512, 533, 552, 566, 576, 580, 629, 641, 684, 715]}}, "density_of_states": {"bin_width_cm-1": 40, "percent_of_modes": [1, 2, 3, 5, 4, 5, 8, 8, 10, 7, 8, 10, 5, 6, 5, 3, 5, 4, 0], "percent_imaginary": 1.0}, "mean_frequency_cm-1": null, "zero_point_energy_meV_per_atom": null, "vibrational_entropy_J_per_K_mol_atoms": null, "isochoric_heat_capacity_J_per_K_mol_atoms": null}, "ground_state": {"method": "r²SCAN", "program": "our DFT code", "energy_above_hull_meV_per_atom": 27, "magnetic_order": "none"}, "notes_on_the_results": {"notes": ["There are imaginary modes at 1 of the 6 wavevectors that were calculated. The lowest calculated mode is 42i cm⁻¹ at Γ. It has 40% of its kinetic energy on N, 34% on Ti, 15% on Mg and 11% on Zr, and moves the atoms mostly along a. N moves furthest. So the crystal would distort at 0 K, unless zero-point motion prevents it. Heat can make such a structure stable, which harmonic phonons can't show.", "The optical frequencies at Γ are without the shift of the longitudinal modes, which takes none above the highest.", "The sums over the modes don't count as values, since they need every mode to be real. With every imaginary mode, which is 1.0% of all, taken as a real one of the same size, the sums over the zone give a mean frequency of 384 cm⁻¹, a zero-point energy of 71.4 meV per atom, and at 298 K an entropy of 17.0 and a heat capacity of 18.5 J/(K·mol of atoms).", "The remaining notes are on the crystal's structure and ground state.", "At its size, the gap in r²SCAN is typically 20 to 40% too narrow, by our tests, and can be under half the real one."]}, "run_times": {"this_property": ["Our DFT code, r²SCAN single point, 99 runs: from 13 s (12 atoms, 504 k-points) to 55 s (24 atoms, 252 k-points) on 16 vCPUs (AMD EPYC), summing to 52 min.", "Our DFT code, r²SCAN DFPT permittivity and Born charges with their ground state (12 atoms, 5×5×5 k-mesh, further k-points of its own for the field's response): 20 s on 16 vCPUs (AMD EPYC).", "phonopy, phonon spectrum and thermal properties from given force constants (12 atoms): 7 s on 4 vCPUs (AMD EPYC).", "phonopy, phonon density of states from given force constants (12 atoms): 4 s on 4 vCPUs (AMD EPYC).", "phonopy, phonon dispersion from given force constants (12 atoms): 1 s on 4 vCPUs (AMD EPYC).", "Together these used 14 vCPU-hours."]}}